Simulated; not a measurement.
{"formula": "In2SnO5", "space_group": "Cmcm", "property": "point defect", "of": {"defect": "interstitial O"}, "method": {"name": "r²SCAN supercell at one k-point, searched from several starting structures in PBEsol, corrected for its size, and set against HSE06's band edges", "program": "VASP 6.6.1, with our DFT code for the band edges and the permittivity, and pydefect 0.10.1 for the correction"}, "notes": ["Charges from +4 to −2 were calculated, in a supercell of 80 atoms whose images lie 10.5 Å apart. There, at one mean-value k-point, away from Γ, VASP relaxed 22 defect structures with PBEsol, and then, with r²SCAN, the best at each charge that the defect held. A relaxation stops, often at its first step in the second functional, once it is predicted to gain under 4 meV more in the first or 8 meV in the second, and that gain is counted. One that runs out of steps may have up to 50 meV left. The size correction (after Kumagai and Oba) uses a static permittivity of 8.4 to 12.8 by axis.", "Each charge's spin was chosen at a k-point that splits degenerate levels, and in PBEsol unless another came close there, so a higher one may be the true one. Only its likeliest places were calculated, so a lower one may have been missed. Only the nearest neighbours are listed, so longer bonds may be left out.", "The remaining notes are on the crystal's structure and ground state.", "The gap of an oxide of Zn, Cd, In or tetravalent Sn in r²SCAN is often half the real one."], "caution": "Some of these results are doubtful; see the notes after them.", "values": {"stable_charges": null, "transition_levels": null, "formation_energy_with_fermi_level_at_valence_band_top_eV": null, "formation_energy_with_fermi_level_in_mid_gap_eV": null}, "structure": {"cell": {"a": 4.019, "b": 10.726, "c": 10.5}, "sites": [["Sn", "4c", 0, 0.182, 0.25], ["In", "8f", 0, 0.1379, 0.5668], ["O", "4c", 0, 0.7451, 0.25], ["O", "8f", 0, 0.0503, 0.1158], ["O", "8f", 0, 0.2995, 0.0866]], "relaxed_in": "r²SCAN", "starting_structure": "a guess, made by putting other elements into a known structure and scaling its cell"}, "ground_state": {"method": "r²SCAN", "program": "our DFT code", "energy_above_hull_meV_per_atom": 58, "magnetic_order": "none"}, "notes_on_the_results": {"notes": ["The band edges are HSE06's, by our DFT code, 2.9 eV apart. Aligned by the mean electrostatic potential, HSE06's valence-band top lies 0.70 eV below r²SCAN's, and its conduction-band bottom 0.23 eV above r²SCAN's, whose gap is 2.00 eV with the supercell's settings. These values leave out spin–orbit coupling, which hardly changes the ground state's gap. Unless it is said below, a deep level stays put while those edges move, so its depth changes by that edge's shift.", "The defect's levels aren't settled, since at a charge of +4 a run didn't finish or didn't settle.", "The study goes on without counting those runs of the defect, so none of the numbers below is settled. That leaves no calculated state at a charge of +4, though one there may be stable. It may lie far lower, so any formation energy below may be far too high, and any charge beyond those that were calculated is a guess. As the Fermi level rises through the gap, the defect's charge goes from +2 to +1, then 0, then −2. (+2/+1) lies 0.85 eV above the valence-band top and 2.07 eV below the conduction-band bottom. (+1/0) lies 0.97 eV above the valence-band top and 1.95 eV below the conduction-band bottom. (0/−2) lies 2.65 eV above the valence-band top and 0.27 eV below the conduction-band bottom. It takes more than one electron at once (negative U), and there the charge −1 lies 0.19 eV higher.", "At a charge of −2, it has 1 Sn at 2.10 Å and 2 In at 2.22 to 2.26 Å, and 2 O atoms have moved 0.9 Å away from it. At a charge of 0, it has 1 O at 1.60 Å, and one O atom has moved 0.8 Å away from it. At a charge of +1, with one unpaired electron and 91% of the atoms' spin on two O, it has 1 O at 1.42 Å, and one O atom has moved 0.8 Å away from it. At a charge of +2, it has 2 O at 1.48 Å, and 2 O atoms have moved 0.8 Å towards it.", "Formation energy, not settled: 2.50 eV with the Fermi level in mid-gap (0.68 eV at the valence-band top and 1.96 eV at the conduction-band bottom), under the conditions of growth that favour the defect most, with a chemical potential, counted from the element at 0 K, of −1.10 eV for O, in equilibrium with O₂ gas at 1000 K and 1 bar. Under the conditions that favour it least, it costs 1.70 eV more. These energies put the crystal 58 meV per atom above its competing phases of other formulas, so it is taken as level with them, which narrows the chemical potentials' range or fixes them.", "At a charge of +1 the defect can capture an electron from the conduction-band bottom, which frees 1.95 eV. Its luminescence isn't settled, since its levels aren't, so these numbers are only for information. The atoms then move, by 3.8 amu^½ Å in mass-weighted distance, and give 1.63 eV to phonons, so the emission peaks at 0.32 eV. Of that relaxation, 0.31 eV is the correction for the cell's size, mostly for the ions' polarisation beyond it. The motion and its forces are only those within the cell. By the forces that set off that motion, the phonons' mean energy is 64 meV, and so the Huang–Rhys factor is 25. That makes the band 0.76 eV wide at half its height in the cold, and 0.83 eV at 300 K. The two states' parabolas cross 0.02 eV up, which is the classical barrier to capture without light. Any error in HSE06's gap passes into these energies.", "At a charge of +4 at least one starting structure didn't settle, or rearranged the whole cell, and is left out. That near the conduction-band bottom, and at so high a charge, (0/−2) may not lie in the gap at all, given the error of the correction for the cell's size."], "on_the_method": {"known_error": "This sort of defect wasn't checked systematically, but donors' levels deeper than 0.1 eV were 0.4 eV from measured ones on average, and anion vacancies' 0.6 eV; formation energies were 0.5 eV off for Schottky and Frenkel pairs, nearly all in halides, and a like calculation of neutral oxygen vacancies was 0.8 eV off."}}, "run_times": {"this_property": ["Our DFT code, r²SCAN single point (16 atoms, 48 k-points): 8 s on 4 vCPUs (AMD EPYC).", "Our DFT code, HSE06 single point with band energies (16 atoms, 81 k-points, bands at 3 k-points): 2.0 min on 16 vCPUs (AMD EPYC).", "Our DFT code, r²SCAN single point with band energies (16 atoms, 96 k-points, bands at 4 k-points): 9 s on 4 vCPUs (AMD EPYC).", "Our DFT code, r²SCAN DFPT Γ-point phonons, permittivity and Born charges with their ground state (16 atoms, 80 k-points, further k-points of its own for the field's response): 72 s on 16 vCPUs (AMD EPYC).", "pydefect, finite-size charge corrections, 22 runs: 2 to 3 s each on 4 vCPUs (AMD EPYC), summing to 58 s.", "Its runs, timed or not, include those on the perfect crystal, and any on an element, but not those behind its hull of competing phases."]}}